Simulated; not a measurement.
{"formula": "Ti2Co", "space_group": "Cmcm", "property": "orbital make-up of the electronic states", "method": {"name": "r²SCAN, with Löwdin's projections of the states", "program": "our DFT code", "known_error": "In our tests on 61 crystals, our DFT code and VASP agreed within 0.05 eV on a centre and 1 point on a share nine times in ten, but another choice of orbitals often changes a share by 10 to 60% of itself, and typically moves a centre by 0.1 eV, or by 0.3 for an early metal's d and 0.7 for a metal's p."}, "notes": ["Our DFT code projects the states on free atoms' orbitals, made orthogonal by Löwdin's method, and our own script averages over energy, so counts and shares are approximate.", "A shell's centre is the mean energy of the middle 80% of its filled states, over all its element's atoms, and its marks are the means around their 10% and 90% points. Its count includes its share of the bonds, so a formally empty shell has one too.", "Energies are from the Fermi level, and states are counted down to −12 eV, or −17 for Ti 3d. A shell may have gaps between its marks, so its centre is a mean and needn't be a level. Weight in a distant band can pull a mark far out, and the centre too.", "Densities of states are of both spins, and are converged to about 5%, except beside narrow peaks and in dips. Those at the Fermi level are averaged over about 0.1 eV, so beside a steep edge they take in its tail.", "The rest of the states lies in shells that aren't named, such as most elements' outer s, or in no orbital, as between the atoms. Most metals' empty p shells aren't projected on, so their neighbours' counts and shares take in part of that weight.", "The remaining notes are on the crystal's structure and ground state.", "r²SCAN puts the magnetic metals Cr, Fe and Co too low in energy beside many of their compounds, so one that has been made can seem unstable, most of all where that element is among its competing phases."], "caution": "The crystal's structure or ground state is in some doubt; see the notes after the results.", "structure": {"cell": {"a": 5.058, "b": 8.301, "c": 8.245}, "sites": [["Ti", "4a", 0, 0, 0], ["Ti", "4c", 0, 0.2143, 0.25], ["Ti", "8f", 0, 0.335, 0.571], ["Co", "8g", 0.2472, 0.4509, 0.25]], "relaxed_in": "r²SCAN", "starting_structure": "a calculated one from the Open Quantum Materials Database"}, "values": {"filled_shells": {"Ti 3d": {"electrons_per_atom": 3.0, "centre_eV": -1.55, "lower_mark_eV": -3.3, "upper_mark_eV": -0.3}, "Co 3d": {"electrons_per_atom": 7.9, "centre_eV": -1.97, "lower_mark_eV": -3.1, "upper_mark_eV": -0.8}}, "states_at_the_fermi_level_per_eV_per_atom": 0.85, "mean_states_per_eV_per_atom_in_ranges_from_the_fermi_level": {"−1.5 to 0 eV": 1.36, "−0.3 to 0 eV": 0.95, "0 to 0.3 eV": 0.78, "0 to 1.5 eV": 1.13}, "shares_at_the_fermi_level_percent": {"Ti 3d": 66, "Co 3d": 20, "the rest": 14}, "states_at_the_fermi_level_per_eV_per_atom_of_its_element": {"Ti 3d": 0.84, "Co 3d": 0.5}}, "ground_state": {"method": "r²SCAN", "program": "our DFT code", "energy_above_hull_meV_per_atom": 82, "magnetic_order": "none"}, "notes_on_the_results": {"notes": ["Within 1.5 eV of the Fermi level the density of states, per eV and atom and averaged over about 0.1 eV, is highest (1.77) at −1.15 eV. Within 1.5 eV of the Fermi level it is lowest (0.75) at +0.20 eV.", "The remaining notes are on the crystal's structure and ground state.", "Another structure of this formula, one built by analogy with a form of Ti₂Rh, in space group I4/mmm, lies 68 meV per atom below the crystal.", "Another structure of this formula, one from the Materials Project in space group Fd-3m, lies 17 meV per atom below the crystal."]}, "run_times": {"this_property": ["Our DFT code, r²SCAN single point with density of states (12 atoms, 320 k-points, 1,800-point k-mesh for the density of states): 50 s on 16 vCPUs (Intel Xeon)."]}}